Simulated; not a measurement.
{"fragment": "Ni(CH3CH(CH3)NC(CH3)NC(CH3)CH3)(iPr-amd)", "formula": "NiC16H33N4", "abbreviations": {"iPr-amd": "N,N'-diisopropylacetamidinate, C8H17N2"}, "face": "δ-Ni₂Si(100)", "about": "Part of a network of reactions for the thermal atomic layer deposition of Ni2Si on itself. The slab was cut from the crystal at rev-vdW-DF2's lattice (a = 5.016, b = 3.715, c = 7.040 Å), and is 6.9 Å thick, with its lowest 44% of atoms held and Ni outermost. In rev-vdW-DF2 it had the lowest surface energy, by only 1 to 3%, of 57 endings of 9 low-index faces that aren't polar, each in its smallest cell, at chemical potentials midway between those of the film's equilibria with its two neighbouring solids. In rev-vdW-DF2's tests of this slab with Cl, CO and an adatom, a finer k-mesh than the energies' moved an energy of adsorption by up to 0.007 eV (0.5%), a wider cell (where the site was the same) by 0.009 eV (0.7%), and more held layers by 0.07 eV (5.0%), where the percentages are of those energies' mean size. The film is taken to be this form of the crystal, though it may grow in another, or be amorphous.", "method": "Plane-wave PAW DFT. rev-vdW-DF2 made the structures and vibrations, from starts that learned potentials proposed, and r²SCAN+rVV10, optB88-vdW and RPBE are single points on those structures. optB88-vdW is close kin to rev-vdW-DF2, so their agreement shows little, and RPBE has no dispersion, so it binds large fragments too weakly. A star marks what is adsorbed. Each fragment is alone in its cell on a clean face, where a film that grows is crowded and rough. Energies are electronic, with no zero-point energy unless they say so. The slab is Ni72Si36, with its lowest 48 atoms held, in a cell of 1.57 nm² by 25 Å, with a dipole correction. Its k-mesh is 2×2 shifted for structures and 2×2 shifted for energies, which are extrapolated from a Gaussian smearing of 0.2 eV. Each energy had a search for lower electronic states. rev-vdW-DF2's also tested for a magnet, and the other methods have spin only where it found one. Free molecules and solids were relaxed in rev-vdW-DF2 too, in cells and meshes of their own, and each method has one cutoff for them and the slab. Atoms count as bonded within 1.22 times the sum of their covalent radii plus 0.1 Å, and hollows of different stacking aren't told apart. Wavenumbers are with the slab held still, so by the reduced mass the stretch of a bond to one of its atoms is too low, by up to about half where that atom is much the lighter.", "search": "The learned potential PET-MAD relaxed 112 starts, which were made by docking it at random sites. It then tried 96 changes to the lowest. Another learned potential relaxed 144 more starts. DFT relaxed 4 of the proposed structures.", "known_errors": ["Against 9 binding energies of H, O and small molecules on Ru, Rh and Ir, derived from measurements, the mean absolute error was 0.33 eV (29% of the mean size) in rev-vdW-DF2, 0.49 (43%) in r²SCAN+rVV10, 0.33 (29%) in optB88-vdW and 0.29 (25%) in RPBE. In rev-vdW-DF2, all of them were too strong. RPBE's error is mostly that of NH₃ and two alkanes, which it binds too weakly or not at all. In rev-vdW-DF2, 7 differences between them of over 0.2 eV (0.61 on average) were 25% off, and 100% had the right sign. So rev-vdW-DF2 missed our pass mark (0.2 eV and 25%, with differences under 50% off and 85% right in sign). Trends between faces are barely tested. No measured case had a halogen, a precursor or a large ligand, or was on Mo or a compound.", "In all 26 whole reactions that were checked against tabulated enthalpies (of metal halides, carbonyls and RuO₄), all four methods put the way from the gaseous precursor to the film too far uphill, by a mean 1.6 to 1.9 eV a molecule (47% to 57% of the mean size). Their spread doesn't show this error, and how it's shared among the steps is unknown.", "A random 75 early fragments were searched again, about three times as hard and from another seed. In rev-vdW-DF2 that found a state over 0.1 eV lower (3% of a mean formation energy) in 6 of them, by at most 0.8 eV. The larger ones among them had had about 50 to 65 starts on PET-MAD, where later ones have 112."], "first_starts_that_became_something_else_on_PET-MAD": {"Ni(iPr-amd)* + CH3CH(CH3)NC(CH3)NC(CH3)CH3*": 6, "Ni(CH3CH(CH3)NC(CH3)NC(CH3)CH3)* + iPr-amd*": 2}, "formation_energy_eV": {"reaction": "Ni(solid) + 16 CH4(g) + 4 NH3(g) → Ni(CH3CH(CH3)NC(CH3)NC(CH3)CH3)(iPr-amd)* + 21.5 H2(g)", "rev-vdW-DF2": 11.31, "r²SCAN+rVV10": 12.82, "optB88-vdW": 10.94, "RPBE": 18.52, "range": "7.58 eV, 57% of their mean size (1.88 eV without RPBE)", "signs": "agree"}, "in_rev-vdW-DF2": {"bonded": "Ni to 3 Ni and 2 Si; C to 1 Ni; N to 1 Ni (×4)", "bonds_to_the_slab_Å": {"Ni1–Si(s)": [2.3, 2.37], "Ni1–Ni(s)": [2.59, 2.6, 2.63], "C6–Ni(s)": [2.01], "N11–Ni(s)": [2.07], "N17–Ni(s)": [1.93], "N33–Ni(s)": [1.93], "N44–Ni(s)": [2.04]}, "own_bonds_Å": {"C2–C6": 1.52, "C6–C7": 1.51, "Ni1–N11": 2.1, "C6–N11": 1.41, "N11–C12": 1.41, "C12–C13": 1.51, "C12–N17": 1.3, "N17–C18": 1.5, "C18–C20": 1.53, "C18–C24": 1.53, "C28–C32": 1.52, "Ni1–N33": 2.26, "C32–N33": 1.4, "N33–C34": 1.52, "C34–C36": 1.54, "C34–C40": 1.51, "C32–N44": 1.31, "N44–C45": 1.49, "C45–C47": 1.53, "C45–C51": 1.52}, "bader_charge_e": -0.64, "bader_charges_e": {"Ni1": 0.23, "C2": 0.01, "C6": 0.29, "C7": 0.02, "N11": -1.06, "C12": 0.96, "C13": 0.03, "N17": -1.1, "C18": 0.31, "C20": 0.02, "C24": 0.02, "C28": 0.01, "C32": 0.95, "N33": -1.0, "C34": 0.3, "C36": 0.01, "C40": 0.01, "N44": -1.08, "C45": 0.34, "C47": -0.04, "C51": 0.02}, "work_function_eV": {"clean": 4.96, "with_it": 3.33}, "d_band_centre_of_the_bonded_atoms_when_clean_eV": -1.54, "largest_move_of_a_slab_atom_Å": 0.56, "wavenumbers_cm-1": "53 60 65 71 74 88 92 100 104 120 126 136 145 153 159 173 177 182 189 194 202 208 212 219 240 243 244 254 257 278 279 292 293 314 314 323 333 361 365 380 403 405 414 438 452 455 464 489 508 539 540 571 596 634 677 754 785 786 801 860 863 885 892 904 907 914 927 935 938 940 958 967 992 995 999 1003 1020 1043 1073 1078 1103 1105 1113 1122 1148 1160 1168 1181 1203 1235 1266 1273 1277 1289 1304 1305 1333 1338 1342 1343 1343 1347 1349 1354 1357 1363 1364 1394 1403 1410 1414 1415 1419 1420 1422 1426 1431 1432 1434 1435 1437 1443 1445 1451 1457 1463 1489 1503 1529 2604 2860 2873 2888 2904 2914 2925 2930 2933 2937 2940 2949 2956 2961 2967 2972 2992 2998 3003 3003 3005 3006 3007 3009 3011 3012 3017 3019 3027 3031 3033 3044 3055", "poses_and_their_eV_above_it_on_the_structures_mesh": [["Ni to 3 Ni and 2 Si; C to 1 Ni; N to 1 Ni (×4)", 0.0], ["Ni to 2 Ni and 1 Si; C to 1 Ni; N to 1 Ni (×4)", 0.04], ["Ni to 3 Ni and 2 Si; C to 1 Ni; N to 1 Si; N to 1 Ni (×2)", 0.1]], "structure_Å": "Ni1 0.00 0.00 0.60; C2 3.68 1.26 2.90; H3 3.56 1.09 3.98; H4 3.61 2.34 2.69; H5 4.70 0.93 2.63; C6 2.68 0.46 2.09; C7 2.77 -1.03 2.36; H8 2.58 -1.21 3.44; H9 2.04 -1.61 1.78; H10 3.77 -1.41 2.13; N11 1.43 1.00 1.76; C12 0.95 2.11 2.50; C13 0.96 1.91 4.00; H14 1.82 2.38 4.49; H15 1.00 0.83 4.23; H16 0.05 2.32 4.45; N17 0.42 3.14 1.91; C18 0.12 4.42 2.64; H19 0.19 5.16 1.83; C20 1.17 4.85 3.67; H21 2.19 4.61 3.31; H22 1.03 4.41 4.66; H23 1.11 5.94 3.78; C24 -1.30 4.51 3.19; H25 -1.44 5.51 3.62; H26 -2.04 4.39 2.38; H27 -1.50 3.77 3.97; C28 -0.81 -1.91 3.49; H29 -0.15 -2.78 3.42; H30 -0.18 -1.01 3.48; H31 -1.33 -1.96 4.46; C32 -1.78 -1.85 2.32; N33 -1.88 -0.59 1.70; C34 -2.46 0.34 2.74; H35 -1.68 0.49 3.53; C36 -3.71 -0.25 3.40; H37 -3.52 -1.17 3.97; H38 -4.15 0.49 4.09; H39 -4.46 -0.49 2.63; C40 -2.83 1.69 2.17; H41 -3.20 2.34 2.99; H42 -1.98 2.20 1.69; H43 -3.63 1.59 1.43; N44 -2.55 -2.84 1.97; C45 -2.44 -4.06 2.81; H46 -2.28 -3.72 3.85; C47 -1.26 -4.94 2.41; H48 -1.08 -5.74 3.14; H49 -1.53 -5.50 1.47; H50 -0.32 -4.38 2.30; C51 -3.74 -4.86 2.81; H52 -3.69 -5.63 3.59; H53 -3.91 -5.35 1.84; H54 -4.60 -4.21 3.02; Ni(s) -0.48 -0.74 -1.85; Ni(s) 0.93 1.36 -1.45; Si(s) -1.28 1.39 -0.73; Si(s) 1.79 -0.72 -0.78; Ni(s) -2.41 -0.58 -0.15; Ni(s) 2.78 1.12 0.20; Ni(s) -0.01 3.23 0.04; Ni(s) -3.65 -2.79 0.25"}, "doubts": ["Some of these results are doubtful; see the notes after them."], "notes_on_the_results": {"doubts": ["In DFT 1 of its 4 starts didn't stay whole, and the lowest of those became Ni(CH3CH(CH3)NC(CH3)NC(CH3)CH3)* + iPr-amd*, so this minimum may be a high and short-lived one, whose energy is no guide to how strongly the face binds it."]}, "run_times": ["a search for a fragment's poses with the learned potential PET-MAD (162 atoms): 2,149 s on 16 vCPUs (Intel Xeon).", "relaxations with a learned potential, and not DFT (162 atoms): 43 s on one shared H100.", "rev-vdW-DF2 relaxation of a slab, 5 runs (108 to 162 atoms): 70 to 3,277 s each on 16 vCPUs (AMD EPYC, Intel Xeon).", "rev-vdW-DF2 single point on a slab, with a search for lower electronic states, 4 runs (108 to 162 atoms): 65 to 739 s each on 16 vCPUs (AMD EPYC, Intel Xeon).", "r²SCAN+rVV10 single point on a slab, with a search for lower electronic states, 2 runs (108 to 162 atoms): 272 to 559 s each on 16 vCPUs (AMD EPYC, Intel Xeon).", "optB88-vdW single point on a slab, with a search for lower electronic states, 2 runs (108 to 162 atoms): 76 to 195 s each on 16 vCPUs (AMD EPYC, Intel Xeon).", "RPBE single point on a slab, with a search for lower electronic states, 2 runs (108 to 162 atoms): 70 to 73 s each on 16 vCPUs (AMD EPYC, Intel Xeon).", "rev-vdW-DF2 force constants of an adsorbate by finite differences in the DFT code, 9 runs (162 atoms): 1,071 to 5,842 s each on 16 vCPUs (AMD EPYC, Intel Xeon)."]}